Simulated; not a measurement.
{"formula": "LiNd2OsO6", "space_group": "P2_1/c", "property": "relaxed structure and formation energy", "method": {"name": "r²SCAN", "program": "our DFT code", "known_error": "On compounds of trivalent lanthanides with 4f in the core in our tests, it missed measured volumes by 1.5% and five formation enthalpies by 0.1 eV per atom on average. Its competing phases and elements may have used any of our builds. Put on one zero, their energies agreed within 0.13 meV per atom in nine of ten, but about one magnetic run in fifty ended in another state."}, "notes": ["A learned potential took the relaxation's first steps, and DFT finished it. No distortion of lower symmetry was looked for, except any that an order of spins or orbitals brings, so the crystal may be unstable against one.", "The values with spin–orbit coupling rest on a further run, with no atom moved and the spins started along c. All the others leave it out.", "The hull is built from a list of measured and predicted phases of these elements, in the same method. Most of those were relaxed by a learned potential and then loosely by DFT, which in a few left the potential's cell as it was.", "A label such as O1 counts that element's sites, in the structure's order.", "The formation energy is relative to bcc Li, double hcp Nd, hcp Os and O₂ molecules.", "Our list of phases has no other structure of this formula, so none was compared.", "Nd is calculated as trivalent, with its 4f electrons held in the core, so their moment and levels are left out. Its PAW file is pslibrary's, regenerated with an added f projector that was set by agreement with VASP.", "Holding 4f in the core leaves false steps in formation energy from one lanthanide to the next. In our tests against measurement, and relative to La₂O₃, the sesquioxides in plain r²SCAN are bound too weakly by 0.4 eV for each Pr, 0.25 for Nd and 0.1 for Sm, and too strongly by up to 0.1 for Tb to Er and 0.2 for Tm. Gd's and Lu's, with 4f in the valence, are 0.15 and 0.2 too weak on that scale. The steps are smaller in alloys. The energy above the hull mostly cancels these steps. A frozen 4f shell overstates the lanthanides' contraction. In our r²SCAN tests against measured cells, insulators' volumes were typically 2% too large with Pr or Nd and 1 to 2% too small with Dy to Tm, against 0.5% too large with Y, La or Lu.", "Its gap is called direct or indirect in the zone of the magnetic cell, which is twice as large as the crystal's primitive cell and folds its bands.", "With spin–orbit coupling a gap in r²SCAN is usually too narrow, so it needn't be nearer the real one than the gap without.", "Its values with spin–orbit coupling are our DFT code's without it, plus the changes that VASP finds in r²SCAN, since our DFT code can't add it with our PAW files that hold 4f electrons in the core.", "The magnetic orders were compared without spin–orbit coupling, which is strong on Os, and can change which is lowest.", "r²SCAN can choose the wrong magnetic order, or give one to a crystal that really has none."], "caution": "Some of these results are doubtful; see the notes after them.", "structure": {"cell": {"a": 5.438, "b": 5.763, "c": 9.421, "beta": 124.72}, "sites": [["Li", "2a", 0, 0, 0], ["Nd", "4e", 0.2328, 0.0677, 0.7489], ["Os", "2d", 0.5, 0, 0.5], ["O", "4e", 0.1597, 0.1878, 0.4535], ["O", "4e", 0.2656, 0.7131, 0.4488], ["O", "4e", 0.3502, 0.0285, 0.2559]], "relaxed_in": "r²SCAN", "before_relaxation": {"source": "a calculated one from the Materials Project", "space_group": "P2_1/c", "cell": {"a": 5.476, "b": 5.85, "c": 9.491, "beta": 124.65}, "sites": [["Li", "2a", 0, 0, 0], ["Nd", "4e", 0.2311, 0.0714, 0.7486], ["Os", "2d", 0.5, 0, 0.5], ["O", "4e", 0.1547, 0.1849, 0.451], ["O", "4e", 0.2657, 0.7118, 0.445], ["O", "4e", 0.3579, 0.0334, 0.2564]]}}, "values": {"formation_energy_eV_per_atom": -2.669, "energy_above_hull_meV_per_atom": 0, "band_gap_eV": 1.21, "gap_is_direct": true, "least_direct_gap_eV": 1.21, "density_g_per_cm3": 7.96, "volume_Å3_per_atom": 12.13, "magnetic_order_without_4f_moments": "antiferromagnetic", "kind_of_order_is_decided_in_this_method": true, "net_moment_without_4f_moments_μB_per_formula_unit": 0.0, "formation_energy_with_spin_orbit_eV_per_atom": -2.66, "band_gap_with_spin_orbit_eV": 1.08, "dimensions_of_bonding": 3, "is_polar": false, "nearest_neighbours_Å": {"Os–O": 1.96, "Li–O": 2.06, "Nd–O": 2.36}, "neighbours": {"Li": "6 O (2 at 2.06 and 4 at 2.15 Å) [LiO₆ octahedron]", "Nd": "8 O at 2.36 to 2.72 Å [1 more O at 3.19 Å]", "Os": "6 O (2 at 1.96 and 4 at 1.97 Å) [OsO₆ octahedron]", "O1": "1 Os at 1.97 Å, 1 Li at 2.15 Å and 3 Nd (1 at 2.39, 1 at 2.59 and 1 at 2.67 Å)", "O2": "1 Os at 1.97 Å, 1 Li at 2.15 Å and 3 Nd (1 at 2.41, 1 at 2.58 and 1 at 2.72 Å)", "O3": "1 Os at 1.96 Å, 1 Li at 2.06 Å and 2 Nd at 2.36 and 2.40 Å"}, "shortest_distances_of_other_pairs_Å": {"Li–Nd": 3.15, "Nd–Os": 3.16, "Nd–Nd": 3.84, "Li–Os": 3.87}, "lowest_mixture_of_other_formulas": [{"formula": "Nd3OsO7", "space_group": "Pnma", "share_of_atoms": 0.733, "formation_energy_eV_per_atom": -2.93, "structure_is_by_analogy": true}, {"formula": "Li3OsO4", "space_group": "P-1", "share_of_atoms": 0.267, "formation_energy_eV_per_atom": -1.806, "structure_is_from": "our own calculations"}], "energy_above_that_mixture_meV_per_atom": -38}, "notes_on_the_results": {"notes": ["Through its 6 O, Li shares faces with 2 Nd, edges with 4 Nd, and corners with 2 Nd and 6 Os. Through its 8 O, Nd shares faces with 1 Li and 1 Os, edges with 2 Li, 4 Nd and 2 Os, and corners with 1 Li, 6 Nd and 1 Os. Through its 6 O, Os shares faces with 2 Nd, edges with 4 Nd, and corners with 6 Li and 2 Nd.", "The relaxed crystal is itself among the listed phases, one from the Materials Project, and the Materials Project or the COD lists a sample in its space group.", "In VASP's r²SCAN, the gap with spin–orbit coupling is 1.13 eV, against 1.25 eV without it. Its band edges weren't searched for again with spin–orbit coupling, so its gap with that may be too wide.", "Without a U, the gap in r²SCAN of a compound with moments on an open d shell can be several times too narrow."]}, "run_times": {"relaxation_and_ground_state": ["The learned potential PET-OMat, first guess at the structure, which DFT may not use (20 atoms): 7 s on 4 vCPUs (AMD EPYC).", "Our DFT code, r²SCAN single point, 7 runs (20 atoms): from 9 s (24 k-points, light settings) to 19 s (36 k-points, spin-polarised) on 4 vCPUs (AMD EPYC), summing to 99 s.", "Our DFT code, r²SCAN single point, 9 runs (spin-polarised): from 12 s (40 atoms, 18 k-points, light settings) to 61 s (40 atoms, 96 k-points) on 16 vCPUs (AMD EPYC), summing to 3.0 min.", "Our DFT code, r²SCAN relaxation, 2 runs (spin-polarised): 17 s (20 atoms, 72 k-points, 6 steps) and 93 s (40 atoms, 96 k-points, 5 steps) on 16 vCPUs (AMD EPYC).", "Our DFT code, r²SCAN single point with band energies, 2 runs (40 atoms, 96 k-points, spin-polarised): 53 s (bands at 24 k-points) and 1.8 min (bands at 92 k-points) on 16 vCPUs (AMD EPYC)."]}}